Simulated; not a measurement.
{"formula": "Sr2Mg(OH)6", "space_group": "P2_1/c", "property": "band gap", "method": {"name": "HSE06, without phonons or spin–orbit coupling, but for the values that name the coupling", "program": "dft"}, "values": {"band_gap_eV": 6.39, "gap_type": "direct", "valence_top_at": "Γ", "conduction_bottom_at": "Γ", "least_direct_gap_eV": 6.39, "band_gap_with_spin_orbit_eV": 6.38}, "structure": {"cell": {"a": 5.781, "b": 6.132, "c": 9.868, "beta": 125.14}, "sites": [["Sr", "4e", 0.2771, 0.073, 0.748], ["Mg", "2a", 0, 0, 0], ["O", "4e", 0.147, 0.0268, 0.2486], ["O", "4e", 0.2238, 0.7191, 0.0501], ["O", "4e", 0.3592, 0.2007, 0.0514], ["H", "4e", 0.2758, 0.1853, 0.4681], ["H", "4e", 0.3027, 0.5742, 0.8118], ["H", "4e", 0.3043, 0.699, 0.9885]], "relaxed_in": "r²SCAN", "starting_structure": "a guess, made by putting other elements into another crystal's structure, and relaxing or resizing it with learned potentials"}, "ground_state": {"method": "r²SCAN", "program": "dft", "energy_above_hull_meV_per_atom": 0, "band_gap_eV": 5.31, "magnetic_order": "none"}, "notes_on_the_results": {"notes": ["The gap with spin–orbit coupling is HSE06's, less the 0.01 eV that the coupling takes from the gap in r²SCAN on this structure."], "on_the_method": {"known_error": "In our tests on 19 crystals other than halides to which it gave over 6 eV, HSE06 missed the measured gap, mostly an edge of absorption, by 0.65 eV on average, and was usually too narrow."}}, "run_times": {"this_property": ["HSE06 single point with band energies (30 atoms, 24 k-points, bands at 4 k-points): 21 s on 16 vCPUs (AMD EPYC).", "r²SCAN+SOC single point with band energies (30 atoms, 36 k-points, with a search for the band edges over many further k-points): 14 s on 16 vCPUs (AMD EPYC).", "Together these used 9.3 vCPU-minutes.", "Of these, the runs added for a study of the band edges with spin–orbit coupling (methods run: r²SCAN+SOC) used 3.7 vCPU-minutes.", "A calculation may also rest on runs that weren't added for it."]}}